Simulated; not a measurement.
{"subject": "A step of wet etching: the Si–N bond of SiF₃–NHBH₂, attacked in water by water, helped by H₃PO₄, with 3 further water molecules", "context": "The cluster is a free molecule that stands for one site of SiBN, with no lattice to hold it. The etchant is met in hot phosphoric acid. Clusters and etchants are crossed systematically, so this needn't be a workable etch, and one step's rate isn't a film's etch rate.", "cluster_smiles": "B[NH:2][Si:1](F)(F)F", "etchant_smiles": "[OH2:3].OP(O)(O)=O", "numbered_atoms": "1 is the centre, 2 leaves it, and 3 or an atom like it attacks. Protons on N, O, S and halogens are free to move, so the names are of the starting forms.", "total_charge": 0, "method": {"search": "A learned potential (OrbMol-v2), with a correction for the solvent that we fitted to DFT, searched at random for the complexes, intermediates and saddles, with protons passing directly or by way of the other molecules. It kept only paths on which the named etchant breaks the named bond, though a water may bind the centre too, and which leave the cluster's other bonds whole. So an attack by another of the molecules, on another bond or on a capping group may be faster. Most of that search ran on a quicker network that we taught to copy the potential, which then refined the lowest. All structures are closed shells, so no path by way of radicals, or of the solid's own electrons and holes, was searched.", "structures_and_vibrations": "B3LYP-D4 in PySCF, in a C-PCM continuum of water with SMD's radii (but at least 2 Å for metals), then converged the lowest candidates, followed each saddle downhill to both its ends by relaxations in short steps, and gave the vibrations, by differences of its forces. Its basis is def2-SVP on H to F, and def2-TZVP on heavier atoms without the main groups' f functions, with diffuse functions on N, chalcogens and halogens. Every structure, vibration and energy here is from DFT or beyond. ", "energies": "Final energies are single points by PySCF, in the def2-TZVPD basis with density fitting, in SMD's continuum of water at 25 °C, with SMD18's radii for Br and I and at least 2 Å for each metal. Elements past Kr have def2's scalar-relativistic core potentials, and there is no other relativity, no spin–orbit coupling and no counterpoise correction. The second continuum is C-PCM, with 1.2 times the van der Waals radii (1.32 Å for H, and at least 2.4 Å for metals) and no surface tensions. The values in a vacuum are on the same structures. There most ions with two or more negative charges don't bind their last electrons, which only the basis holds in. CCSD(T) is a composite estimate of its basis limit in a vacuum, with ωB97M-V's solvation energy added: Hartree–Fock in quadruple zeta, MP2's correlation extrapolated from triple and quadruple zeta (both by PySCF), and Psi4's DLPNO-CCSD(T) less its local MP2 in triple zeta, with its normal cut-offs, but for a tight one on pairs and looser ones on triples. The bases are jun-cc-pV(n+d)Z for H, B to F and Al to Cl, cc-pwCVnZ for the d block, and aug-cc-pwCVnZ less its highest diffuse shell for the heavier p block, with core potentials from Cu on. The d block's outer cores and the heavier p block's d shells are correlated, and other cores are frozen. On 14 small reactions of ours, the local approximation was 0.014 eV (0.6% of their mean size) from canonical CCSD(T) on average, and at most 0.04 eV (3%), and bound every complex a little too weakly.", "charges_and_bond_orders": "Charges, Wiberg's bond orders (both in intrinsic atomic orbitals) and frontier levels are ωB97M-V's in SMD. Atoms are numbered by their lines in that point's own structure, and angles are in degrees.", "free_energies": "A free energy adds to each method's energy the zero-point and thermal terms of a rigid rotor and harmonic oscillator, with Grimme's free-rotor entropy for soft modes, at 1 mol/L. Each state is the lowest arrangement that was found for it, with no symmetry number or entropy of conformers, so values are for one bond. Changes of conformer and of hydrogen bonds, the moves of protons away from an intermediate's centre or within the reactants' and products' complexes, and a metal's uptake of water are all taken to be fast.", "barriers_and_rates": "The barrier is the largest rise in free energy along the path, from the separate reactants, their complex, or any intermediate that is reached before that rise's top. B3LYP-D4, with estimated thermal terms, judges which minima off the path are so reached. But where such a minimum seemed deep enough to raise the barrier, and its way in lay within about 30 kJ/mol of that top, ωB97M-V at 25 °C settles it for all methods. Every method's barrier is along the path that is lowest by ωB97M-V, which needn't be its own lowest. Rates are Eyring's, with no tunnelling or recrossing. The continuum is that of pure water at 25 °C at every temperature, which is a rough stand-in for a hot or concentrated bath, and its own entropy is counted in the energy. Bringing molecules together costs a gas's entropy here, so a barrier from the separate reactants probably grows too fast with temperature, by roughly 15 kJ/mol in 100 K, and these rates give no reliable activation energy."}, "known_errors": "These calculations missed their check against measurements, in every method. On 31 measured rates of molecules in water, ωB97M-V's barriers are 13 kJ/mol (17%) off on average, which is over a hundredfold in rate. It orders 49 of 53 clearly different pairs of molecules' rates rightly, but its differences are about as far off as the measured ones are large. Against 19 etch rates of Si, Ge and their compounds, each taken as one site's barrier, it's 27 kJ/mol (30%) off, and orders only 16 of 21 clear pairs rightly, so it doesn't predict selectivities. Its 22 activation energies are 30 kJ/mol (51%) too low on average. No molecule tested an oxidation, fluoride's attack on Si, or any bond of Si or Ge but Si–O, and nothing tested HfO₂, ZrO₂, a low-k film or any III–V compound but AlN. For Si–N bonds, ωB97M-V's barriers are 38 kJ/mol (40%) too low on average against six etch rates of silicon nitride, and they wrongly make it faster than silica in dilute HF. Water's own path also runs in such a bath, so a barrier above water's doesn't mean that this etchant slows the step. In our own tests, three new searches in place of the one, with an earlier and less thorough way of following them up, moved 102 barriers by 4 kJ/mol (6%) on average, 13 of them by over 10, and by at most 26. Converging and vibrating the structures again in a triple-zeta basis on every atom moved 21 smaller cases' barriers by 1.2 kJ/mol (1.4%) on average, and by at most 4. The forces leave out the grid's response. Adding it, on a finer grid, moved 34 structures' free energies by 0.3 kJ/mol on average (0.4% of a typical barrier), and by at most 3.", "separate_reactants": {"about": "The zero of every level is the cluster alone at 1 mol/L, and the etchant together with its waters at 1 mol/L, each in the continuum.", "cluster": {"centre": "Si3", "centre's_charge": 2.12, "centre's_neighbours": [{"atoms": "Si3–N2", "group": "NH(B), which leaves", "length_ang": 1.688, "bond_order": 0.76, "charge": -1.01, "hydrogen_bonds_accepted": 0}, {"atoms": "Si3–F4", "group": "F", "length_ang": 1.586, "bond_order": 0.67, "charge": -0.56, "hydrogen_bonds_accepted": 0, "angle_from_the_leaving_atom": 110}, {"atoms": "Si3–F5", "group": "F", "length_ang": 1.588, "bond_order": 0.66, "charge": -0.56, "hydrogen_bonds_accepted": 0, "angle_from_the_leaving_atom": 113}, {"atoms": "Si3–F6", "group": "F", "length_ang": 1.589, "bond_order": 0.66, "charge": -0.56, "hydrogen_bonds_accepted": 0, "angle_from_the_leaving_atom": 113}], "highest_filled_eV": -11.646, "lowest_empty_eV": 0.733}, "etchant_with_its_waters": {"molecules": "H₃PO₄ + 4 H₂O", "highest_filled_eV": -11.133}}, "mechanism": "associative: the centre takes a new group, and the bond breaks afterwards", "lowest_path_found": [{"point": "the reactants' complex", "molecules": "BSiH₃NF₃ + H₃PO₄ + 4 H₂O", "free_energy_at_25_C_kJ_per_mol": {"ωB97M-V": 24.4, "PBE0-D3(BJ)": 24.8, "r²SCAN-D4": 21.9, "LC-ωPBE-D3(BJ)": 26.4, "ωB97M-V in C-PCM": 27.7}, "energy_without_thermal_terms_by_ωB97M-V_kJ_per_mol": -29.9, "centre": "Si3", "centre's_charge": 2.09, "centre's_neighbours": [{"atoms": "Si3–N2", "group": "NH(B), which leaves", "length_ang": 1.686, "bond_order": 0.77, "charge": -1.01, "hydrogen_bonds_accepted": 0}, {"atoms": "Si3–F4", "group": "F", "length_ang": 1.587, "bond_order": 0.66, "charge": -0.56, "hydrogen_bonds_accepted": 0, "angle_from_the_leaving_atom": 113}, {"atoms": "Si3–F5", "group": "F", "length_ang": 1.591, "bond_order": 0.66, "charge": -0.57, "hydrogen_bonds_accepted": 0, "angle_from_the_leaving_atom": 116}, {"atoms": "Si3–F6", "group": "F", "length_ang": 1.593, "bond_order": 0.65, "charge": -0.57, "hydrogen_bonds_accepted": 0, "angle_from_the_leaving_atom": 110}]}, {"point": "held point 1", "what": "No lower saddle was found for this part, in which Si3–O7 forms. In its place this is the structure relaxed with Si3–O7 held apart, from which DFT falls to the bonded side when it's let go.", "force_left_on_that_bond_eV_per_ang": 0.05, "free_energy_at_25_C_kJ_per_mol": {"ωB97M-V": 50.3, "PBE0-D3(BJ)": 46.7, "r²SCAN-D4": 42.6, "LC-ωPBE-D3(BJ)": 50.9, "ωB97M-V in C-PCM": 60.8}, "energy_without_thermal_terms_by_ωB97M-V_kJ_per_mol": -9.4, "centre": "Si3", "centre's_charge": 2.1, "centre's_neighbours": [{"atoms": "Si3–N2", "group": "NH(B), which leaves", "length_ang": 1.684, "bond_order": 0.78, "charge": -1.0, "hydrogen_bonds_accepted": 0}, {"atoms": "Si3–F4", "group": "F", "length_ang": 1.584, "bond_order": 0.67, "charge": -0.56, "hydrogen_bonds_accepted": 0, "angle_from_the_leaving_atom": 112}, {"atoms": "Si3–F5", "group": "F", "length_ang": 1.597, "bond_order": 0.64, "charge": -0.55, "hydrogen_bonds_accepted": 1, "angle_from_the_leaving_atom": 113}, {"atoms": "Si3–F6", "group": "F", "length_ang": 1.586, "bond_order": 0.67, "charge": -0.56, "hydrogen_bonds_accepted": 0, "angle_from_the_leaving_atom": 113}, {"atoms": "Si3–O7", "group": "OH₂", "length_ang": 3.368, "bond_order": 0, "charge": -0.77, "hydrogen_bonds_accepted": 2, "angle_from_the_leaving_atom": 63}]}, {"point": "intermediate 1", "what": "an adduct", "molecules": "BSiH₅NOF₃ + H₃PO₄ + 3 H₂O", "free_energy_at_25_C_kJ_per_mol": {"ωB97M-V": 19.2, "PBE0-D3(BJ)": 18.2, "r²SCAN-D4": 12.7, "LC-ωPBE-D3(BJ)": 15.5, "ωB97M-V in C-PCM": 27.9}, "energy_without_thermal_terms_by_ωB97M-V_kJ_per_mol": -38.5, "centre": "Si3", "centre's_charge": 2.0, "centre's_neighbours": [{"atoms": "Si3–N2", "group": "NH(B), which leaves", "length_ang": 1.738, "bond_order": 0.7, "charge": -0.97, "hydrogen_bonds_accepted": 0}, {"atoms": "Si3–F4", "group": "F", "length_ang": 1.671, "bond_order": 0.53, "charge": -0.63, "hydrogen_bonds_accepted": 0, "angle_from_the_leaving_atom": 95}, {"atoms": "Si3–F5", "group": "F", "length_ang": 1.709, "bond_order": 0.49, "charge": -0.62, "hydrogen_bonds_accepted": 1, "angle_from_the_leaving_atom": 92}, {"atoms": "Si3–F6", "group": "F", "length_ang": 1.632, "bond_order": 0.61, "charge": -0.59, "hydrogen_bonds_accepted": 0, "angle_from_the_leaving_atom": 121}, {"atoms": "Si3–O7", "group": "OH₂", "length_ang": 1.742, "bond_order": 0.55, "charge": -0.71, "hydrogen_bonds_accepted": 0, "angle_from_the_leaving_atom": 122}], "imaginary_modes_counted_as_real_per_cm": ["75i"]}, {"point": "saddle 1", "what": "Between the two ends of its descents, H19 moves from O7 to O14.", "unstable_mode_per_cm": "462i", "that_mode_mostly_changes": ["O7–H19", "O14–H19"], "free_energy_at_25_C_kJ_per_mol": {"ωB97M-V": 22.2, "PBE0-D3(BJ)": 18.5, "r²SCAN-D4": 10.8, "LC-ωPBE-D3(BJ)": 18.7, "ωB97M-V in C-PCM": 29.5}, "energy_without_thermal_terms_by_ωB97M-V_kJ_per_mol": -38.0, "centre": "Si3", "centre's_charge": 1.99, "centre's_neighbours": [{"atoms": "Si3–N2", "group": "NH(B), which leaves", "length_ang": 1.745, "bond_order": 0.69, "charge": -0.97, "hydrogen_bonds_accepted": 0}, {"atoms": "Si3–F4", "group": "F", "length_ang": 1.688, "bond_order": 0.52, "charge": -0.65, "hydrogen_bonds_accepted": 0, "angle_from_the_leaving_atom": 92}, {"atoms": "Si3–F5", "group": "F", "length_ang": 1.636, "bond_order": 0.61, "charge": -0.59, "hydrogen_bonds_accepted": 0, "angle_from_the_leaving_atom": 121}, {"atoms": "Si3–F6", "group": "F", "length_ang": 1.72, "bond_order": 0.47, "charge": -0.6, "hydrogen_bonds_accepted": 1, "angle_from_the_leaving_atom": 93}, {"atoms": "Si3–O7", "group": "OH", "length_ang": 1.705, "bond_order": 0.61, "charge": -0.78, "hydrogen_bonds_accepted": 1, "angle_from_the_leaving_atom": 121}], "other_changing_bonds": [{"atoms": "O7–H19", "length_ang": 1.215, "bond_order": 0.4}, {"atoms": "O14–H19", "length_ang": 1.199, "bond_order": 0.42}]}, {"point": "intermediate 2", "what": "an adduct", "molecules": "BSiH₄NOF₃⁻ + H₄PO₄⁺ + 3 H₂O", "free_energy_at_25_C_kJ_per_mol": {"ωB97M-V": 14.5, "PBE0-D3(BJ)": 13.0, "r²SCAN-D4": 6.0, "LC-ωPBE-D3(BJ)": 9.9, "ωB97M-V in C-PCM": 20.9}, "energy_without_thermal_terms_by_ωB97M-V_kJ_per_mol": -42.7, "centre": "Si3", "centre's_charge": 1.97, "centre's_neighbours": [{"atoms": "Si3–N2", "group": "NH(B), which leaves", "length_ang": 1.747, "bond_order": 0.69, "charge": -0.96, "hydrogen_bonds_accepted": 0}, {"atoms": "Si3–F4", "group": "F", "length_ang": 1.711, "bond_order": 0.49, "charge": -0.62, "hydrogen_bonds_accepted": 1, "angle_from_the_leaving_atom": 93}, {"atoms": "Si3–F5", "group": "F", "length_ang": 1.72, "bond_order": 0.47, "charge": -0.62, "hydrogen_bonds_accepted": 1, "angle_from_the_leaving_atom": 90}, {"atoms": "Si3–F6", "group": "F", "length_ang": 1.633, "bond_order": 0.61, "charge": -0.59, "hydrogen_bonds_accepted": 0, "angle_from_the_leaving_atom": 119}, {"atoms": "Si3–O7", "group": "OH", "length_ang": 1.696, "bond_order": 0.65, "charge": -0.84, "hydrogen_bonds_accepted": 1, "angle_from_the_leaving_atom": 125}], "imaginary_modes_counted_as_real_per_cm": ["12i"]}, {"point": "saddle 2", "what": "Between the two ends of its descents, H21 moves from O8 to N2.", "unstable_mode_per_cm": "778i", "that_mode_mostly_changes": ["O8–H21", "N2–H21"], "free_energy_at_25_C_kJ_per_mol": {"ωB97M-V": 68.4, "PBE0-D3(BJ)": 59.0, "r²SCAN-D4": 52.2, "LC-ωPBE-D3(BJ)": 58.9, "ωB97M-V in C-PCM": 79.5}, "energy_without_thermal_terms_by_ωB97M-V_kJ_per_mol": 5.9, "centre": "Si3", "centre's_charge": 2.0, "centre's_neighbours": [{"atoms": "Si3–N2", "group": "NH₂(B), which leaves", "length_ang": 1.826, "bond_order": 0.55, "charge": -0.92, "hydrogen_bonds_accepted": 0}, {"atoms": "Si3–F4", "group": "F", "length_ang": 1.628, "bond_order": 0.61, "charge": -0.59, "hydrogen_bonds_accepted": 0, "angle_from_the_leaving_atom": 116}, {"atoms": "Si3–F5", "group": "F", "length_ang": 1.71, "bond_order": 0.48, "charge": -0.6, "hydrogen_bonds_accepted": 1, "angle_from_the_leaving_atom": 89}, {"atoms": "Si3–F6", "group": "F", "length_ang": 1.687, "bond_order": 0.53, "charge": -0.64, "hydrogen_bonds_accepted": 0, "angle_from_the_leaving_atom": 89}, {"atoms": "Si3–O7", "group": "OH", "length_ang": 1.66, "bond_order": 0.72, "charge": -0.86, "hydrogen_bonds_accepted": 1, "angle_from_the_leaving_atom": 122}], "other_changing_bonds": [{"atoms": "N2–H21", "length_ang": 1.228, "bond_order": 0.46}, {"atoms": "O8–H21", "length_ang": 1.294, "bond_order": 0.34}]}, {"point": "intermediate 3", "what": "an adduct", "molecules": "BSiH₅NOF₃ + H₃PO₄ + 3 H₂O", "free_energy_at_25_C_kJ_per_mol": {"ωB97M-V": 26.4, "PBE0-D3(BJ)": 27.0, "r²SCAN-D4": 22.1, "LC-ωPBE-D3(BJ)": 23.2, "ωB97M-V in C-PCM": 30.9}, "energy_without_thermal_terms_by_ωB97M-V_kJ_per_mol": -38.8, "centre": "Si3", "centre's_charge": 2.04, "centre's_neighbours": [{"atoms": "Si3–N2", "group": "NH₂(B), which leaves", "length_ang": 2.013, "bond_order": 0.38, "charge": -0.83, "hydrogen_bonds_accepted": 0}, {"atoms": "Si3–F4", "group": "F", "length_ang": 1.619, "bond_order": 0.61, "charge": -0.58, "hydrogen_bonds_accepted": 0, "angle_from_the_leaving_atom": 87}, {"atoms": "Si3–F5", "group": "F", "length_ang": 1.629, "bond_order": 0.59, "charge": -0.58, "hydrogen_bonds_accepted": 1, "angle_from_the_leaving_atom": 86}, {"atoms": "Si3–F6", "group": "F", "length_ang": 1.656, "bond_order": 0.58, "charge": -0.61, "hydrogen_bonds_accepted": 0, "angle_from_the_leaving_atom": 178}, {"atoms": "Si3–O7", "group": "OH", "length_ang": 1.653, "bond_order": 0.71, "charge": -0.86, "hydrogen_bonds_accepted": 1, "angle_from_the_leaving_atom": 87}]}, {"point": "saddle 3", "what": "Between the two ends of its descents, Si3–N2 breaks.", "unstable_mode_per_cm": "180i", "that_mode_mostly_changes": ["N2–Si3"], "free_energy_at_25_C_kJ_per_mol": {"ωB97M-V": 26.7, "PBE0-D3(BJ)": 29.1, "r²SCAN-D4": 22.6, "LC-ωPBE-D3(BJ)": 28.5, "ωB97M-V in C-PCM": 29.6}, "energy_without_thermal_terms_by_ωB97M-V_kJ_per_mol": -35.2, "centre": "Si3", "centre's_charge": 2.08, "centre's_neighbours": [{"atoms": "Si3–N2", "group": "NH₂(B), which leaves", "length_ang": 2.357, "bond_order": 0.21, "charge": -0.81, "hydrogen_bonds_accepted": 0}, {"atoms": "Si3–F4", "group": "F", "length_ang": 1.597, "bond_order": 0.65, "charge": -0.56, "hydrogen_bonds_accepted": 0, "angle_from_the_leaving_atom": 82}, {"atoms": "Si3–F5", "group": "F", "length_ang": 1.605, "bond_order": 0.63, "charge": -0.56, "hydrogen_bonds_accepted": 1, "angle_from_the_leaving_atom": 80}, {"atoms": "Si3–F6", "group": "F", "length_ang": 1.625, "bond_order": 0.61, "charge": -0.59, "hydrogen_bonds_accepted": 0, "angle_from_the_leaving_atom": 177}, {"atoms": "Si3–O7", "group": "OH", "length_ang": 1.632, "bond_order": 0.75, "charge": -0.86, "hydrogen_bonds_accepted": 1, "angle_from_the_leaving_atom": 83}]}, {"point": "the products' complex", "molecules": "SiHOF₃ + H₃PO₄ + BH₄N + 3 H₂O", "free_energy_at_25_C_kJ_per_mol": {"ωB97M-V": -20.8, "PBE0-D3(BJ)": -26.2, "r²SCAN-D4": -30.4, "LC-ωPBE-D3(BJ)": -21.6, "ωB97M-V in C-PCM": -18.1}, "energy_without_thermal_terms_by_ωB97M-V_kJ_per_mol": -73.8, "centre": "Si3", "centre's_charge": 2.13, "centre's_neighbours": [{"atoms": "Si3–N2", "group": "NH₂(B), which leaves", "length_ang": 4.869, "bond_order": 0, "charge": -0.78, "hydrogen_bonds_accepted": 1}, {"atoms": "Si3–F4", "group": "F", "length_ang": 1.588, "bond_order": 0.66, "charge": -0.57, "hydrogen_bonds_accepted": 0}, {"atoms": "Si3–F5", "group": "F", "length_ang": 1.586, "bond_order": 0.66, "charge": -0.57, "hydrogen_bonds_accepted": 0}, {"atoms": "Si3–F6", "group": "F", "length_ang": 1.589, "bond_order": 0.65, "charge": -0.56, "hydrogen_bonds_accepted": 0}, {"atoms": "Si3–O14", "group": "OH", "length_ang": 1.587, "bond_order": 0.85, "charge": -0.92, "hydrogen_bonds_accepted": 1}], "imaginary_modes_counted_as_real_per_cm": ["28i"]}], "barrier": {"at_25_C_kJ_per_mol": {"ωB97M-V": 68.4, "PBE0-D3(BJ)": 59.0, "r²SCAN-D4": 52.2, "LC-ωPBE-D3(BJ)": 58.9, "ωB97M-V in C-PCM": 79.5}, "range_over_the_methods_kJ_per_mol": 27.3, "that_range_as_percent_of_ωB97M-V's_barrier": 40, "by_ωB97M-V_it_runs": "from the separate reactants to saddle 2", "its_parts_by_ωB97M-V_kJ_per_mol": {"energy_in_a_vacuum": -20.8, "the_continuum": 26.7, "zero_point_energy": 2.7, "thermal_enthalpy": -4.3, "minus_T_times_entropy": 64.1}, "the_same_rise_by_the_structures'_B3LYP-D4_kJ_per_mol": 56.0}, "rates": [{"celsius": 25, "barrier_by_ωB97M-V_kJ_per_mol": 68.4, "log10_of_the_rate_per_second_with_1_mol_per_L_of_etchant": {"ωB97M-V": 0.8, "PBE0-D3(BJ)": 2.5, "r²SCAN-D4": 3.6, "LC-ωPBE-D3(BJ)": 2.5, "ωB97M-V in C-PCM": -1.1}, "log10_of_the_dilute_rate_constant_from_the_separate_reactants_by_ωB97M-V_L_per_mol_s": 0.8}, {"celsius": 80, "barrier_by_ωB97M-V_kJ_per_mol": 80.4, "log10_of_the_rate_per_second_with_1_mol_per_L_of_etchant": {"ωB97M-V": 1.0, "PBE0-D3(BJ)": 2.4, "r²SCAN-D4": 3.4, "LC-ωPBE-D3(BJ)": 2.4, "ωB97M-V in C-PCM": -0.7}}, {"celsius": 160, "barrier_by_ωB97M-V_kJ_per_mol": 98.0, "log10_of_the_rate_per_second_with_1_mol_per_L_of_etchant": {"ωB97M-V": 1.1, "PBE0-D3(BJ)": 2.3, "r²SCAN-D4": 3.1, "LC-ωPBE-D3(BJ)": 2.3, "ωB97M-V in C-PCM": -0.2}}], "other_minima": [{"point": "intermediate 4", "what": "an adduct", "molecules": "BSiH₅PNO₄F₃⁻ + H₃O⁺ + 3 H₂O", "free_energy_at_25_C_kJ_per_mol": {"ωB97M-V": 11.7, "PBE0-D3(BJ)": 8.5, "r²SCAN-D4": 3.1, "LC-ωPBE-D3(BJ)": 7.2, "ωB97M-V in C-PCM": 24.4}, "energy_without_thermal_terms_by_ωB97M-V_kJ_per_mol": -53.0, "centre": "Si3", "centre's_charge": 1.98, "centre's_neighbours": [{"atoms": "Si3–N2", "group": "NH(B), which leaves", "length_ang": 1.743, "bond_order": 0.7, "charge": -0.96, "hydrogen_bonds_accepted": 0}, {"atoms": "Si3–F4", "group": "F", "length_ang": 1.723, "bond_order": 0.48, "charge": -0.62, "hydrogen_bonds_accepted": 1, "angle_from_the_leaving_atom": 90}, {"atoms": "Si3–F5", "group": "F", "length_ang": 1.635, "bond_order": 0.61, "charge": -0.59, "hydrogen_bonds_accepted": 0, "angle_from_the_leaving_atom": 123}, {"atoms": "Si3–F6", "group": "F", "length_ang": 1.698, "bond_order": 0.5, "charge": -0.61, "hydrogen_bonds_accepted": 1, "angle_from_the_leaving_atom": 93}, {"atoms": "Si3–O12", "group": "O(P)", "length_ang": 1.694, "bond_order": 0.61, "charge": -0.97, "hydrogen_bonds_accepted": 0, "angle_from_the_leaving_atom": 122}], "imaginary_modes_counted_as_real_per_cm": ["34i"]}], "net_reaction": {"about": "That bond's reaction with the neutral reagent, between separate molecules in the continuum with no explicit water, each at 1 mol/L but for water, which is pure. Against eight measured equilibria, ωB97M-V's net reactions are 28 kJ/mol (109%) too favourable for the four in which HF replaces a borate's OH, and 6 (47%) off on average for the rest.", "smiles": "BN[Si](F)(F)F + O >> BN + O[Si](F)(F)F", "free_energy_at_25_C_kJ_per_mol": {"ωB97M-V": -55.1, "PBE0-D3(BJ)": -54.1, "r²SCAN-D4": -59.1, "LC-ωPBE-D3(BJ)": -53.2, "CCSD(T)": -54.7, "ωB97M-V in C-PCM": -60.8}, "energy_without_thermal_terms_by_ωB97M-V_kJ_per_mol": -44.0}, "other_saddles_or_held_points": {"about": "These are the structures' own B3LYP-D4 energies, with no thermal terms, above the reactants' complex. None is on the paths above.", "list": [{"between": ["the reactants' complex", "intermediate 4"], "is_a_saddle": true, "energy_kJ_per_mol": 5.0, "changing_bonds_ang": ["Si–O 2.37"]}, {"between": ["intermediate 1", "a side reaction's product"], "is_a_saddle": true, "energy_kJ_per_mol": 25.4, "changing_bonds_ang": ["B–O 2.90", "Si–O 2.24"]}, {"between": ["the products' complex", "intermediate 2"], "is_a_saddle": true, "energy_kJ_per_mol": 44.3, "changing_bonds_ang": ["N–Si 1.89", "N–H 1.36", "O–H 1.17"]}, {"between": ["intermediate 3", "intermediate 1"], "is_a_saddle": true, "energy_kJ_per_mol": 58.5, "changing_bonds_ang": ["N–H 1.29", "O–H 1.22", "O–H 1.48", "O–H 1.04"]}]}, "starts_in_the_search": 8160, "series": ["SiF₃ bound to N, in which what changes is the group that leaves", "SiF₃–NHBH₂ with each etchant"], "structures_ang": {"the separate cluster": ["B 1.322 -0.371 -0.742", "N 0.329 -0.549 0.253", "Si -1.024 0.444 0.425", "F -1.841 0.043 1.724", "F -0.648 1.982 0.551", "F -2.027 0.363 -0.804", "H 2.254 -1.130 -0.798", "H 1.203 0.550 -1.513", "H 0.432 -1.332 0.904"], "the reactants' complex": ["B -1.941 -2.055 2.912", "N -1.625 -1.400 1.701", "Si -2.268 -1.741 0.180", "F -2.424 -0.451 -0.731", "F -1.483 -2.828 -0.675", "F -3.732 -2.351 0.327", "O 1.615 -1.142 -2.711", "O 2.603 0.407 0.517", "P 1.063 0.596 0.288", "O 0.967 1.802 -0.708", "O 0.349 0.778 1.581", "O 0.490 -0.679 -0.431", "O -2.056 2.145 1.474", "O 3.969 -0.035 -1.701", "O -1.416 2.685 -1.108", "H -1.382 -1.713 3.924", "H -2.760 -2.941 2.918", "H -0.910 -0.658 1.742", "H 1.715 -2.085 -2.914", "H 2.522 -0.820 -2.500", "H 3.160 0.255 -0.310", "H 0.025 2.156 -0.908", "H -1.199 1.679 1.612", "H -1.769 2.593 -0.183", "H -2.029 2.908 2.071", "H 4.304 0.769 -2.131", "H 4.743 -0.612 -1.595", "H -1.421 3.635 -1.298", "H 0.886 -0.897 -1.346"], "held point 1": ["B -4.040 -0.434 1.644", "N -2.869 -0.330 0.857", "Si -1.705 -1.508 0.549", "F -2.052 -2.878 1.264", "F -1.559 -1.837 -1.007", "F -0.248 -1.093 1.016", "O -1.157 1.534 -0.791", "O 0.531 -1.055 -2.900", "P 1.778 -0.456 -2.085", "O 2.795 -0.152 -3.281", "O 1.407 0.898 -1.522", "O 2.319 -1.474 -1.131", "O -0.281 2.141 1.716", "O 2.062 1.525 0.850", "O 2.895 -0.830 1.412", "H -4.297 -1.477 2.190", "H -4.757 0.529 1.751", "H -2.670 0.567 0.402", "H 1.165 1.745 1.297", "H -0.266 1.309 -1.155", "H -0.179 -1.404 -2.330", "H 3.199 -0.944 -3.676", "H -1.509 2.228 -1.367", "H -0.733 1.974 0.849", "H -0.668 1.504 2.336", "H 2.413 0.629 1.211", "H 1.831 1.313 -0.136", "H 3.852 -0.879 1.555", "H 2.743 -1.145 0.479"], "intermediate 1": ["B 1.482 -1.800 2.930", "N 0.548 -2.101 1.923", "Si -1.092 -1.592 1.655", "F -1.181 -0.624 3.015", "F -1.158 -2.431 0.167", "F -2.344 -2.494 2.187", "O -1.471 -0.167 0.726", "O 0.477 1.725 -3.107", "P 0.416 0.614 -2.012", "O 1.307 -0.502 -2.622", "O 1.179 1.125 -0.730", "O -0.982 0.182 -1.675", "O -0.370 2.154 1.221", "O 0.854 -2.833 -1.673", "O -0.654 3.966 -2.490", "H 1.210 -1.053 3.836", "H 2.579 -2.307 2.872", "H 0.895 -2.740 1.208", "H -1.205 0.727 1.099", "H -1.302 -0.106 -0.316", "H 0.027 2.606 -2.861", "H 1.157 -1.444 -2.232", "H 0.623 1.567 -0.028", "H -0.866 2.965 1.020", "H 0.076 2.318 2.068", "H 1.601 -3.176 -1.157", "H 0.123 -2.730 -1.027", "H -0.321 4.303 -1.642", "H -1.608 3.848 -2.353"], "saddle 1": ["B -1.223 -2.458 -1.387", "N -1.953 -1.295 -1.084", "Si -2.313 -0.458 0.404", "F -3.219 0.715 -0.404", "F -3.627 -0.859 1.291", "F -1.405 -1.563 1.360", "O -1.300 0.792 0.968", "O 3.284 -1.221 2.019", "P 1.951 -0.961 1.216", "O 2.316 -1.162 -0.284", "O 1.106 -2.182 1.724", "O 1.288 0.350 1.492", "O 1.116 0.295 -1.983", "O -1.075 3.003 0.043", "O 1.449 2.443 -0.278", "H -1.152 -2.809 -2.544", "H -0.677 -3.101 -0.529", "H -2.383 -0.844 -1.892", "H -1.270 1.905 0.482", "H -0.378 0.569 1.280", "H 4.040 -0.664 1.762", "H 1.799 -0.589 -0.979", "H 0.129 -2.054 1.596", "H 1.195 1.177 -1.550", "H 0.166 0.090 -1.981", "H -1.530 3.096 -0.812", "H -0.087 2.972 -0.153", "H 1.545 1.775 0.444", "H 2.211 3.038 -0.219"], "intermediate 2": ["B 1.559 -0.957 2.517", "N 0.609 -1.644 1.745", "Si -1.129 -1.531 1.602", "F -1.228 -0.253 2.736", "F -1.113 -2.767 0.406", "F -2.059 -2.470 2.561", "O -1.949 -0.564 0.475", "O 0.651 1.669 -2.911", "P 0.462 0.538 -1.879", "O 1.242 -0.651 -2.467", "O 1.062 0.892 -0.501", "O -1.053 0.239 -1.751", "O -0.225 2.013 1.366", "O 0.661 -2.955 -1.655", "O -0.327 3.945 -2.332", "H 1.243 -0.084 3.284", "H 2.726 -1.263 2.403", "H 1.008 -2.359 1.139", "H -2.284 0.268 0.844", "H -1.409 -0.144 -0.860", "H 0.247 2.590 -2.669", "H 1.015 -1.610 -2.102", "H 0.507 1.368 0.241", "H 0.361 2.614 1.853", "H -0.509 1.339 2.016", "H 1.431 -3.405 -1.272", "H -0.001 -2.908 -0.929", "H -0.211 4.129 -1.384", "H -1.288 3.961 -2.473"], "saddle 2": ["B 2.026 2.422 -0.704", "N 1.314 1.721 0.362", "Si 2.030 0.242 1.158", "F 3.655 0.140 1.171", "F 2.011 -0.557 -0.354", "F 2.041 1.069 2.629", "O 1.079 -0.974 1.769", "O -0.885 0.974 -0.610", "P -1.127 0.184 -1.899", "O 0.248 -0.477 -2.334", "O -1.475 1.163 -3.103", "O -2.247 -0.804 -1.836", "O -2.178 0.179 1.696", "O -2.471 -2.027 0.395", "O -0.174 -3.098 0.662", "H 2.656 1.785 -1.502", "H 1.930 3.617 -0.767", "H 0.969 2.381 1.067", "H -1.752 0.607 0.916", "H 0.828 -0.880 2.700", "H 0.273 1.354 -0.177", "H 0.915 -0.573 -1.610", "H -0.813 1.856 -3.274", "H -2.431 -1.217 1.019", "H -2.998 0.673 1.851", "H -1.561 -2.511 0.502", "H -2.436 -1.599 -0.539", "H 0.363 -2.344 1.018", "H 0.208 -3.305 -0.205"], "intermediate 3": ["B 0.908 -0.609 2.321", "N -0.042 -1.293 1.438", "Si -1.980 -0.889 1.801", "F -1.765 -1.621 3.229", "F -2.291 -1.856 0.527", "F -3.588 -0.617 2.088", "O -1.602 0.702 1.556", "O -0.143 1.880 -0.392", "P 0.141 0.957 -1.646", "O 1.218 1.734 -2.457", "O -1.097 1.012 -2.602", "O 0.506 -0.431 -1.230", "O 3.066 -0.703 -0.208", "O -3.028 -0.619 -2.036", "O 3.548 1.690 -1.405", "H 1.255 -1.158 3.331", "H 1.277 0.490 2.021", "H 0.106 -1.028 0.443", "H -2.345 1.320 1.660", "H -1.859 0.379 -2.365", "H -0.645 1.442 0.346", "H 0.023 -2.313 1.518", "H -3.851 -0.148 -1.830", "H 3.525 -1.451 -0.619", "H 2.158 1.763 -2.033", "H 2.157 -0.715 -0.587", "H -2.823 -1.129 -1.232", "H 3.669 2.378 -0.732", "H 3.503 0.832 -0.905"], "saddle 3": ["B 0.896 -0.572 2.452", "N 0.116 -1.310 1.511", "Si -2.176 -0.851 1.818", "F -1.896 -1.581 3.211", "F -2.251 -1.839 0.556", "F -3.773 -0.627 2.009", "O -1.694 0.690 1.577", "O -0.094 1.850 -0.306", "P 0.152 0.973 -1.603", "O 1.204 1.790 -2.408", "O -1.114 1.072 -2.519", "O 0.526 -0.429 -1.257", "O 3.146 -0.773 -0.442", "O -3.003 -0.645 -2.084", "O 3.574 1.704 -1.453", "H 1.104 -1.042 3.541", "H 1.291 0.523 2.152", "H 0.223 -1.059 0.518", "H -2.398 1.361 1.637", "H -1.855 0.402 -2.326", "H -0.628 1.406 0.401", "H 0.077 -2.322 1.638", "H -3.830 -0.211 -1.817", "H 3.557 -1.478 -0.966", "H 2.158 1.801 -2.017", "H 2.203 -0.752 -0.731", "H -2.773 -1.222 -1.336", "H 3.708 2.334 -0.727", "H 3.551 0.806 -1.027"], "the products' complex": ["B 1.092 0.410 2.677", "N 2.112 0.390 1.723", "Si -2.582 -0.879 1.478", "F -2.654 0.510 2.245", "F -3.837 -1.728 1.946", "F -1.294 -1.619 2.040", "O 2.403 2.372 -1.135", "O 0.129 -1.612 -2.684", "P 0.504 -0.507 -1.659", "O -0.636 0.388 -1.262", "O 1.673 0.254 -2.344", "O 1.060 -1.308 -0.412", "O -2.086 -2.779 -2.094", "O -2.599 -0.736 -0.103", "O -0.014 2.750 0.032", "H 0.215 1.235 2.591", "H 1.092 -0.408 3.565", "H 2.933 -0.206 1.814", "H 1.565 2.655 -0.679", "H 2.650 3.104 -1.722", "H -0.740 -2.118 -2.472", "H 1.990 1.127 -1.882", "H 2.231 1.126 1.029", "H -1.952 -3.657 -1.702", "H -2.437 -2.225 -1.367", "H -0.331 1.914 -0.383", "H -1.839 -0.244 -0.585", "H 0.038 2.546 0.979", "H 1.314 -0.754 0.367"], "intermediate 4": ["B 2.844 0.157 -1.377", "N 2.351 -0.252 -0.127", "Si 1.201 -1.471 0.350", "F 1.255 -0.887 1.971", "F 1.636 -2.938 0.928", "F 1.125 -2.147 -1.206", "O -2.525 1.041 2.609", "O -2.802 -0.309 0.377", "P -1.550 -0.478 -0.541", "O -2.095 -1.484 -1.602", "O -1.031 0.786 -1.153", "O -0.466 -1.167 0.344", "O 0.176 1.558 2.425", "O 0.281 2.500 0.148", "O -0.385 -1.998 -3.463", "H 3.622 1.085 -1.415", "H 2.507 -0.386 -2.398", "H 2.689 0.300 0.660", "H -2.786 0.510 3.380", "H -1.475 -1.665 -2.394", "H -2.687 0.222 1.228", "H 0.375 -2.038 -2.847", "H -0.786 1.394 2.575", "H 1.204 2.497 -0.163", "H -3.084 1.836 2.644", "H -0.241 1.808 -0.425", "H 0.269 2.108 1.161", "H 0.581 0.664 2.359", "H -0.205 -1.243 -4.045"]}, "run_times": ["search by a learned potential (OrbMol-v2) plus a model of solvation (29 atoms): 732 s on 32 vCPUs (Intel Xeon).", "convergence of saddles, with the descents to their ends, by B3LYP-D4 in C-PCM water, in PySCF, 8 runs (29 atoms): 573 to 1,314 s each on 16 vCPUs (AMD EPYC, Intel Xeon).", "relaxation of the lowest candidates by B3LYP-D4 in C-PCM water, in PySCF, 10 runs (29 atoms): 115 to 685 s each on 16 vCPUs (AMD EPYC, Intel Xeon).", "vibrations by B3LYP-D4 in C-PCM water, in PySCF, 11 runs (29 atoms): 561 to 1,018 s each on 32 vCPUs (AMD EPYC, Intel Xeon).", "def2-TZVPD single points in PySCF, in four functionals in SMD water, and in ωB97M-V also in C-PCM and a vacuum, 15 runs (29 atoms): 666 to 1,196 s each on 8 vCPUs (AMD EPYC, Intel Xeon).", "search by a learned potential (OrbMol-v2) plus a model of solvation, 4 runs (3 to 9 atoms): 10 to 221 s each on 4 vCPUs (AMD EPYC, Intel Xeon).", "relaxation of the lowest candidates by B3LYP-D4 in C-PCM water, in PySCF, 4 runs (3 to 9 atoms): 16 to 90 s each on 4 vCPUs (AMD EPYC).", "vibrations by B3LYP-D4 in C-PCM water, in PySCF, 4 runs (3 to 9 atoms): 7 to 128 s each on 4 vCPUs (AMD EPYC).", "search by a learned potential (OrbMol-v2) plus a model of solvation (20 atoms): 636 s on 16 vCPUs (Intel Xeon).", "relaxation of the lowest candidates by B3LYP-D4 in C-PCM water, in PySCF (20 atoms): 182 s on 8 vCPUs (AMD EPYC).", "vibrations by B3LYP-D4 in C-PCM water, in PySCF (20 atoms): 343 s on 16 vCPUs (AMD EPYC).", "def2-TZVPD single points in PySCF, in four functionals in SMD water, and in ωB97M-V also in C-PCM and a vacuum, 5 runs (3 to 20 atoms): 18 to 464 s each on 4 vCPUs (AMD EPYC, Intel Xeon)."]}